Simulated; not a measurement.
{"formula": "Cu2HgGeSe3S", "space_group": "Cm", "property": "surface energy and work function", "of": {"face": "(1 1 0)", "terminations": ["Se, with Cu at 0.64 Å and S at 1.37 Å beneath it as cut", "Hg, with Se at 0.70 Å and Cu at 1.38 Å beneath it as cut"]}, "method": {"name": "r²SCAN on a slab", "program": "dft", "known_error": "In our r²SCAN tests, work functions were 0.2 eV too low on average and up to 0.7 (37 faces of 16 crystals), and five elements' mean surface energies within 21% of measurement; compounds' are untested."}, "notes": ["The surface stress is rough: in our test on one face of a metal, it went from 0.8 to 1.9 N/m with the mesh and the thickness.", "The cut breaks 5.7 Cu–Se (2.42 to 2.43 Å), 2.8 Hg–S (2.62 Å) and 2.8 Hg–Se (2.66 Å) bonds per nm², for the two new faces together.", "The slab's two sides differ, so its energy and stress are their means, and any pair of numbers is in the order of the terminations.", "The slab is bare and stoichiometric. A learned potential (PET-OMat) chose its cut and starting positions, from which r²SCAN relaxed it, with its middle held. A reconstruction may have been missed, and no other thickness was tried.", "The values leave out spin–orbit coupling.", "The remaining notes are on the crystal's structure and ground state.", "r²SCAN puts Cu's and Ag's filled d levels too high, so such a compound's gap is typically 0.6 to 1.1 eV too narrow, and can close."], "caution": "Some of these results are doubtful; see the notes after them.", "structure": {"cell": {"a": 8.075, "b": 8.102, "c": 6.767, "beta": 126.16}, "sites": [["Cu", "4b", 0, 0.2353, 0], ["Hg", "2a", 0.4936, 0, 0.4832], ["Ge", "2a", 0.9997, 0, 0.481], ["Se", "2a", 0.631, 0, 0.2065], ["Se", "4b", 0.1321, 0.2291, 0.7593], ["S", "2a", 0.0923, 0, 0.2219]], "relaxed_in": "r²SCAN", "starting_structure": "a calculated one from the Open Quantum Materials Database", "slab": {"atoms": 48, "thickness_A": 15.2, "surface_cell": {"a": 6.8, "b": 10.52, "gamma": 79.5}}}, "values": {"mean_surface_energy_J_per_m2": 0.43, "work_function_eV": [5.86, 4.83], "mean_tensile_surface_stress_averaged_over_directions_N_per_m": 0.4, "outer_atoms_move_out_from_slab_middle_A": [{"Se": -0.11}, {"Hg": {"least": -1.01, "greatest": 0.37}}]}, "ground_state": {"method": "r²SCAN", "program": "dft", "energy_above_hull_meV_per_atom": 11, "magnetic_order": "none"}, "notes_on_the_results": {"notes": ["Relaxing doubles the face's cell.", "It moves Hg atoms by up to 2.3 Å, so the values are of a face that has rearranged, and may no longer end as it was cut.", "Another cut of this face gives 0.38 J/m², as the mean of its two sides."]}, "run_times": {"this_property": ["The learned potential PET-OMat, first guess at the structure, which DFT may not use (8 atoms): 8 s on 4 vCPUs (Intel Xeon).", "The learned potential PET-OMat, screening and relaxations of candidate slabs, 3 runs (at most 112 atoms): from 48 s (1 face) to 5.8 min (13 faces) on 16 vCPUs, summing to 8.2 min.", "r²SCAN relaxation in a fixed cell, 5 runs (cell with vacuum): from 1.9 min (24 atoms, 42 k-points, 6 steps) to 4.0 min (48 atoms, 24 k-points, 6 steps) on 16 vCPUs (AMD EPYC), summing to 15 min.", "r²SCAN single point, 8 runs: from 57 s (8 atoms, 1,040 k-points) to 4.2 min (48 atoms, 48 k-points, cell with vacuum) on 16 vCPUs, summing to 21 min.", "r²SCAN single point (8 atoms, 1,200 k-points): 2.2 min on 4 vCPUs (Intel Xeon 6975P-C).", "r²SCAN single point (16 atoms, 624 k-points): 7 s on one H100 GPU.", "r²SCAN single point with band energies, 3 runs (cell with vacuum): from 2.0 min (24 atoms, 100 k-points, bands at 38 k-points) to 4.6 min (48 atoms, 48 k-points, bands at 17 k-points) on 16 vCPUs (AMD EPYC), summing to 11 min.", "Together these used 15 vCPU-hours and 7 s of an H100.", "These runs were for 5 cuts of its faces together."]}}